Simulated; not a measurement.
{"material": "amorphous SiO₂/largely crystalline HfO₂ with an oxide layer of 75% P and 25% Ta", "family": "dipole layers between amorphous silica and largely crystalline hafnia", "design": {"dopant": "Ta", "codopant": "P", "share": 75}, "added_cations_1e14_per_cm2": {"P": 5.44, "Ta": 1.81}, "method": "Learned potentials made this structure. NEP89 quenched the two films, and PET-MAD relaxed them, and then, with every mass set to 25 u, melted the middle of the stack at 5000 K, held it at 3200 K for 4.5 ps, cooled it to 1400 K in 9 ps and then to 100 K, and relaxed it. r²SCAN at 500 eV (PAW, Γ point, dipole correction) then relaxed it for up to 12 steps, towards 0.12 eV/Å. Atoms tagged 0 stayed where the potentials put them, and those tagged 2 moved as one body. The undoped stacks' and crystalline oxides' values were calculated beforehand in the DFT code, with the same PAW files. A threshold shift is the vacuum step of a blank, which is the same stack with a layer of HfO₂, less this stack's. In trials with P alone, no chain of bonds joined the silica to the hafnia in 3 of 16 cells. The shift of such a cell is that of two separate faces with the oxide between them, and not of a bonded gate stack.", "check_against_measurements": "This method missed its check: for six elements, differences between mean shifts were 0.32 V off, where 0.25 was allowed and predicting no change gives 0.44. That supports a large change's direction, and not its size. The other quantities are unchecked.", "limits": "There is no silicon channel, gate metal or fixed charge, and the layer was put at the interface by hand. The potentials have no explicit long-range electrostatics. PET-MAD's energies favour large dipoles more than r²SCAN's do, so it probably exaggerates differences between layers. The slab's free faces can set its gap. The melt's height is fixed by an assumed volume for each oxide, which the added thickness mostly repeats.", "note": "This is one small glass. Its step scatters from glass to glass by 0.6 to 1.2 V, depending on the layer, so only the mean of many is a prediction. A state's shares are as the DFT code divides it among the atoms, and another division would give other shares.", "zero_of_the_shifts": "The blank only adds HfO₂ to HfO₂, which should shift nothing, yet its vacuum step lies 0.26 ± 0.05 V from that of the stack with no layer, for an unknown cause. So the zero of these shifts is unsure by about that much, and those from the blank were mostly more negative than the measured ones.", "r2SCAN": {"vacuum_step_hafnia_less_silica_eV": -0.247, "slab_gap_eV": 3.649, "highest_filled_state_shares": {"Si": 0.0, "O": 0.95, "Hf": 0.05, "Ta": 0.0, "P": 0.0}, "lowest_empty_state_shares": {"Si": 0.0, "O": 0.35, "Hf": 0.05, "Ta": 0.58, "P": 0.01}, "threshold_shift_V": -1.586, "largest_force_left_eV_per_angstrom": 0.06, "dopants": {"P": {"effective_coordination_number": 3.84, "oxygen_bond_angstrom": 1.538, "share_of_its_oxygens_on_Si": 0.24, "share_of_its_oxygens_on_Hf": 0.29}, "Ta": {"effective_coordination_number": 5.33, "oxygen_bond_angstrom": 1.955, "share_of_its_oxygens_on_Si": 0.11, "share_of_its_oxygens_on_Hf": 0.33}}, "Si_O_Si_bridges": 45, "oxygens_on_one_Si": 6, "O_O_bonds": 0}, "structure_from_the_learned_potentials": {"cell_angstrom": [10.5, 10.5, 30.0], "elements": "Si O O O O Si O Si O O O O O O O O Si O O O O Si Si O Si Si Si Si O O O O O O O O O Si O O O Si Si O O O Si O Si Si Si Si O O Si O O O O O O O Si Si O O Si Si O Si O O Hf O O O Hf O O Hf O Hf Hf Hf O O O Hf Hf Hf O O O O O O O O O O O Hf O Hf Hf O O O Hf Hf O Hf O Hf O O O O O Hf Hf O O O O O Hf O O O O Hf Hf O Hf O O O O O O O Hf Hf O Ta O O O O O O O O P P O P O O Ta P O O O O O P O P O O", "tags": "1111100110011010000000000111011101111111110010011001101101101011000000012121111111212112121212121221222211211111112122222122211122122111222212221111111111111111111111111111", "positions_angstrom": [[1.493, 9.188, 11.16], [5.58, 3.74, 10.599], [8.076, 10.025, 12.62], [2.285, 7.745, 10.987], [4.063, 0.068, 10.252], [8.188, 0.898, 6.68], [1.486, 5.811, 5.032], [4.588, 0.924, 11.521], [0.897, 5.817, 12.002], [5.612, 6.841, 7.028], [10.018, 4.666, 8.291], [8.227, 3.516, 9.901], [9.184, 5.093, 13.217], [2.063, 1.444, 7.651], [8.724, 9.103, 10.199], [3.98, 1.221, 5.703], [5.26, 0.381, 6.274], [0.76, 6.857, 7.347], [5.217, 0.581, 7.874], [10.128, 4.132, 5.784], [8.543, 2.496, 7.007], [6.962, 6.324, 7.826], [1.515, 7.2, 5.941], [6.756, 0.891, 5.868], [4.861, 9.972, 8.982], [2.15, 6.098, 11.039], [9.533, 2.596, 10.379], [7.599, 0.997, 12.157], [9.312, 0.175, 5.706], [3.743, 2.323, 11.558], [7.252, 5.385, 11.586], [3.419, 5.106, 11.519], [3.102, 7.544, 6.154], [0.063, 8.989, 11.876], [6.19, 1.052, 11.359], [3.194, 9.092, 14.547], [6.238, 9.374, 9.578], [0.104, 4.568, 12.642], [1.408, 10.176, 9.857], [10.448, 1.81, 9.238], [6.551, 5.511, 9.128], [6.225, 2.904, 14.116], [1.259, 4.335, 5.745], [4.125, 8.691, 8.289], [1.718, 5.652, 9.551], [7.865, 5.227, 6.961], [2.407, 1.551, 6.021], [8.508, 7.524, 12.37], [7.996, 6.09, 12.81], [0.943, 5.465, 8.168], [9.067, 4.085, 7.04], [7.712, 9.157, 8.968], [7.369, 2.069, 13.358], [0.387, 9.993, 7.57], [8.96, 8.939, 11.782], [2.26, 9.983, 12.356], [1.448, 0.438, 5.325], [8.827, 1.422, 11.219], [2.222, 5.645, 17.456], [7.754, 7.709, 8.259], [10.422, 3.466, 11.44], [8.077, 10.421, 8.025], [6.97, 4.491, 10.29], [4.416, 3.807, 11.722], [0.643, 8.482, 5.388], [5.111, 9.277, 5.949], [0.287, 9.986, 5.947], [4.492, 8.036, 6.832], [2.027, 2.975, 5.287], [0.948, 0.635, 8.572], [1.867, 4.512, 7.248], [0.21, 6.784, 18.69], [8.464, 9.732, 23.43], [5.163, 3.741, 17.183], [4.584, 9.725, 24.916], [3.67, 2.793, 21.266], [10.075, 0.798, 20.914], [2.128, 6.774, 14.551], [8.508, 8.0, 19.753], [2.142, 6.004, 19.543], [8.437, 6.533, 17.636], [4.638, 7.941, 20.789], [0.63, 0.97, 24.527], [2.252, 10.004, 19.756], [7.349, 0.983, 23.147], [5.924, 6.318, 21.073], [6.0, 7.958, 19.124], [5.881, 0.978, 24.541], [7.301, 6.387, 19.539], [3.222, 6.216, 23.436], [3.764, 0.597, 19.228], [1.775, 9.718, 24.954], [3.669, 7.445, 16.419], [4.584, 6.219, 24.918], [2.875, 8.015, 19.503], [1.776, 6.215, 24.955], [8.381, 9.85, 17.829], [7.029, 6.231, 24.968], [1.779, 2.716, 24.954], [9.285, 3.931, 19.045], [4.634, 4.475, 22.953], [0.632, 7.968, 24.531], [4.63, 0.973, 22.955], [0.631, 4.468, 24.53], [0.241, 2.569, 18.422], [0.882, 3.378, 16.688], [4.587, 2.727, 24.91], [6.167, 2.76, 21.081], [7.572, 2.696, 19.551], [10.163, 8.031, 20.812], [1.205, 4.117, 19.656], [4.89, 1.05, 20.812], [3.408, 6.097, 21.272], [10.076, 4.584, 20.844], [9.877, 0.982, 22.943], [3.424, 9.762, 21.368], [9.881, 7.977, 22.948], [4.634, 7.968, 22.958], [9.834, 9.732, 24.901], [5.881, 4.478, 24.542], [8.467, 6.231, 23.436], [0.752, 6.332, 21.067], [7.352, 7.98, 23.15], [7.03, 2.729, 24.963], [7.027, 9.729, 24.96], [8.638, 9.89, 21.232], [4.954, 4.429, 20.843], [5.856, 9.608, 21.078], [2.103, 0.968, 23.139], [9.835, 6.226, 24.909], [9.192, 1.415, 19.2], [8.465, 2.732, 23.432], [3.22, 9.719, 23.437], [0.809, 9.657, 21.311], [7.228, 9.58, 19.584], [8.657, 6.002, 21.156], [9.879, 4.48, 22.947], [2.108, 7.966, 23.146], [7.352, 4.485, 23.152], [2.104, 4.467, 23.141], [9.005, 2.746, 21.322], [9.837, 2.728, 24.903], [5.883, 7.975, 24.545], [3.22, 2.72, 23.432], [7.302, 2.492, 17.403], [1.424, 4.833, 15.7], [5.612, 2.0, 15.403], [2.44, 0.994, 14.409], [6.944, 6.221, 14.033], [5.18, 3.706, 13.189], [10.123, 8.402, 16.853], [4.437, 0.183, 12.997], [3.33, 4.582, 15.567], [0.097, 0.488, 17.133], [9.885, 9.782, 17.687], [3.332, 7.574, 14.94], [10.434, 6.042, 16.233], [9.88, 6.896, 17.388], [6.935, 3.865, 15.28], [1.184, 1.379, 19.79], [4.138, 5.455, 17.052], [6.099, 7.089, 15.018], [6.616, 4.505, 19.368], [4.1, 5.284, 18.992], [0.118, 9.447, 19.05], [5.801, 6.136, 16.218], [6.606, 8.416, 15.319], [6.278, 3.006, 16.453], [6.499, 0.952, 19.431], [3.012, 10.404, 13.646], [0.904, 4.148, 13.985], [4.662, 7.103, 14.19]]}, "structure_after_r2SCAN": {"cell_angstrom": [10.5, 10.5, 30.0], "elements": "Si O O O O Si O Si O O O O O O O O Si O O O O Si Si O Si Si Si Si O O O O O O O O O Si O O O Si Si O O O Si O Si Si Si Si O O Si O O O O O O O Si Si O O Si Si O Si O O Hf O O O Hf O O Hf O Hf Hf Hf O O O Hf Hf Hf O O O O O O O O O O O Hf O Hf Hf O O O Hf Hf O Hf O Hf O O O O O Hf Hf O O O O O Hf O O O O Hf Hf O Hf O O O O O O O Hf Hf O Ta O O O O O O O O P P O P O O Ta P O O O O O P O P O O", "tags": "1111100110011010000000000111011101111111110010011001101101101011000000012121111111212112121212121221222211211111112122222122211122122111222212221111111111111111111111111111", "positions_angstrom": [[1.508, 9.216, 11.16], [5.565, 3.748, 10.543], [8.055, 10.008, 12.567], [2.3, 7.776, 10.969], [4.058, 0.078, 10.236], [8.188, 0.898, 6.68], [1.486, 5.811, 5.032], [4.594, 0.963, 11.48], [0.868, 5.85, 11.921], [5.612, 6.841, 7.028], [10.018, 4.666, 8.291], [8.219, 3.494, 9.855], [9.224, 5.098, 13.205], [2.063, 1.444, 7.651], [8.761, 9.119, 10.162], [3.98, 1.221, 5.703], [5.26, 0.381, 6.274], [0.76, 6.857, 7.347], [5.217, 0.581, 7.874], [10.128, 4.132, 5.784], [8.543, 2.496, 7.007], [6.962, 6.324, 7.826], [1.515, 7.2, 5.941], [6.756, 0.891, 5.868], [4.861, 9.972, 8.982], [2.158, 6.13, 11.016], [9.531, 2.593, 10.355], [7.598, 0.991, 12.115], [9.312, 0.175, 5.706], [3.731, 2.349, 11.493], [7.281, 5.319, 11.587], [3.423, 5.137, 11.491], [3.102, 7.544, 6.154], [0.076, 9.03, 11.871], [6.195, 1.074, 11.301], [3.25, 9.158, 14.499], [6.241, 9.37, 9.572], [0.13, 4.583, 12.593], [1.425, 10.194, 9.849], [10.446, 1.814, 9.209], [6.572, 5.527, 9.136], [6.24, 2.924, 14.054], [1.259, 4.335, 5.745], [4.125, 8.691, 8.289], [1.748, 5.672, 9.523], [7.865, 5.227, 6.961], [2.407, 1.551, 6.021], [8.549, 7.493, 12.252], [8.039, 6.083, 12.768], [0.943, 5.465, 8.168], [9.067, 4.085, 7.04], [7.715, 9.157, 8.964], [7.375, 2.079, 13.297], [0.387, 9.993, 7.57], [8.978, 8.942, 11.747], [2.284, 10.022, 12.335], [1.448, 0.438, 5.325], [8.834, 1.413, 11.186], [2.281, 5.729, 17.328], [7.754, 7.709, 8.259], [10.42, 3.477, 11.396], [8.077, 10.421, 8.025], [6.975, 4.473, 10.27], [4.409, 3.827, 11.675], [0.643, 8.482, 5.388], [5.111, 9.277, 5.949], [0.287, 9.986, 5.947], [4.492, 8.036, 6.832], [2.027, 2.975, 5.287], [0.948, 0.635, 8.572], [1.867, 4.512, 7.248], [0.27, 6.876, 18.535], [8.512, 9.832, 23.298], [5.209, 3.802, 17.104], [4.631, 9.825, 24.785], [3.721, 2.895, 21.123], [10.129, 0.888, 20.79], [2.204, 6.844, 14.414], [8.545, 8.094, 19.62], [2.189, 6.108, 19.424], [8.5, 6.621, 17.493], [4.694, 8.035, 20.655], [0.677, 1.07, 24.395], [2.308, 10.083, 19.613], [7.397, 1.083, 23.015], [5.983, 6.416, 20.946], [6.042, 8.046, 18.993], [5.929, 1.078, 24.409], [7.347, 6.478, 19.413], [3.269, 6.316, 23.304], [3.81, 0.697, 19.095], [1.822, 9.818, 24.823], [3.718, 7.511, 16.327], [4.632, 6.319, 24.786], [2.941, 8.102, 19.35], [1.824, 6.315, 24.823], [8.436, 9.94, 17.699], [7.077, 6.331, 24.837], [1.827, 2.816, 24.822], [9.342, 4.03, 18.929], [4.682, 4.575, 22.821], [0.68, 8.068, 24.4], [4.678, 1.073, 22.823], [0.679, 4.568, 24.399], [0.295, 2.664, 18.316], [0.939, 3.455, 16.572], [4.634, 2.827, 24.778], [6.229, 2.858, 20.981], [7.626, 2.795, 19.454], [10.199, 8.129, 20.684], [1.259, 4.212, 19.53], [4.934, 1.147, 20.679], [3.461, 6.202, 21.137], [10.132, 4.684, 20.72], [9.924, 1.082, 22.812], [3.474, 9.861, 21.226], [9.929, 8.076, 22.816], [4.682, 8.067, 22.826], [9.882, 9.831, 24.77], [5.928, 4.578, 24.411], [8.515, 6.331, 23.304], [0.802, 6.439, 20.929], [7.4, 8.079, 23.018], [7.077, 2.829, 24.831], [7.074, 9.829, 24.828], [8.69, 9.99, 21.091], [5.013, 4.516, 20.73], [5.908, 9.701, 20.946], [2.151, 1.068, 23.007], [9.883, 6.326, 24.777], [9.247, 1.51, 19.077], [8.513, 2.832, 23.3], [3.268, 9.819, 23.306], [0.86, 9.745, 21.165], [7.267, 9.679, 19.45], [8.715, 6.097, 21.018], [9.926, 4.58, 22.815], [2.155, 8.066, 23.014], [7.399, 4.584, 23.02], [2.151, 4.567, 23.009], [9.061, 2.841, 21.191], [9.885, 2.828, 24.772], [5.93, 8.075, 24.413], [3.267, 2.819, 23.301], [7.375, 2.585, 17.297], [1.491, 4.901, 15.605], [5.652, 2.038, 15.353], [2.457, 1.045, 14.383], [6.986, 6.279, 13.97], [5.185, 3.712, 13.126], [10.168, 8.491, 16.694], [4.453, 0.248, 12.963], [3.402, 4.643, 15.462], [0.14, 0.569, 16.973], [9.936, 9.87, 17.544], [3.393, 7.635, 14.852], [10.504, 6.132, 16.084], [9.938, 6.99, 17.239], [6.947, 3.924, 15.177], [1.232, 1.458, 19.647], [4.198, 5.523, 16.956], [6.157, 7.172, 14.94], [6.667, 4.595, 19.243], [4.146, 5.355, 18.881], [0.176, 9.524, 18.896], [5.865, 6.233, 16.146], [6.672, 8.503, 15.198], [6.321, 3.073, 16.375], [6.547, 1.057, 19.314], [3.035, 10.463, 13.618], [1.0, 4.177, 13.883], [4.728, 7.186, 14.102]]}, "run_times": ["melt and quench of 2 cells with the learned potential PET-MAD, 64 runs (172 atoms): 2,113 to 5,304 s each on 4 vCPUs (AMD EPYC, Intel Xeon).", "r²SCAN relaxation, 128 runs (172 atoms): 117 to 1,075 s each on 16 vCPUs (AMD EPYC, Intel Xeon).", "HSE06 single point, 4 runs (172 atoms): 440 to 732 s each on 16 vCPUs (AMD EPYC, Intel Xeon)."]}